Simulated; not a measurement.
{"formula": "CaLaCo4B4", "space_group": "P4/mmm", "property": "dilute substitutional solute", "of": {"solute": "Cu"}, "method": {"name": "r²SCAN supercell, relaxed in a fixed cell and corrected for its strain", "program": "dft", "known_error": "In pure non-magnetic metals, plain r²SCAN missed 22 measured heats of solution by 0.13 eV on average and up to 0.5, 32 changes of volume by 0.6 Å³ and up to 3.8, with transition metals' the worst, and 18 bindings with a vacancy by 0.07 eV and up to 0.2, and all three heats at saturation were 0.3 to 0.7 eV too high; no compound was checked."}, "notes": ["One atom of Cu took the place of one of Co or B or Ca or La in a supercell of 80 atoms that repeats every 10.1 Å, and the atoms were relaxed in the fixed cell. Each of five unlike sites was calculated.", "An element's sites are numbered in the order in which the structure lists them.", "The remaining notes are on the crystal's structure and ground state.", "r²SCAN puts the magnetic metals Cr, Fe and Co too low in energy beside many of their compounds, so one that has been made can seem unstable, most of all where that element is among its competing phases."], "values": {"replaces": "Co", "heat_of_solution_from_its_element_eV": 1.03, "chemical_potential_of_the_replaced_atom_for_that_heat_from_its_element_eV": -0.12, "heat_of_solution_at_saturation_eV": 1.14, "change_of_volume_Å3_per_solute_atom": -0.6}, "structure": {"cell": {"a": 3.567, "c": 10.045}, "sites": [["Ca", "1a", 0, 0, 0], ["La", "1d", 0.5, 0.5, 0.5], ["Co", "4i", 0, 0.5, 0.2436], ["B", "2g", 0, 0, 0.3266], ["B", "2h", 0.5, 0.5, 0.1644]], "relaxed_in": "r²SCAN", "starting_structure": "a guess, made by putting other elements into another crystal's structure, and relaxing or resizing it with learned potentials"}, "ground_state": {"method": "r²SCAN", "program": "dft", "energy_above_hull_meV_per_atom": 3, "magnetic_order": "none"}, "notes_on_the_results": {"notes": ["Its heat of solution on Co is 1.03 eV, counted from fcc Cu (space group Fm-3m). That is for the growth of the host that favours the solute most, with a chemical potential, counted from the element at 0 K, of −0.12 eV for Co, in equilibrium with solid CaCo₂B₂ from OQMD, solid LaCo₂B₂ from the Materials Project, solid CaCoB from OQMD and solid La₂CoB₁₀ from Alexandria. The heat would be 1.10 eV on B2, 1.47 eV on B1, 2.65 eV on Ca and 2.67 eV on La, in the growth that favours each. So those differences needn't be site preferences. The Cu prefers the site of Co to that of B2 by 0.19 eV where the host is grown poorest in Co, the site of B2 to that of Co by 0.04 eV where it is poorest in B, and the site of Co to that of B2 by 0.07 eV where it is poorest in Ca or La. At saturation the heat on Co is 1.14 eV, with chemical potentials, counted from the elements at 0 K, of −0.11 eV for Cu and −0.12 eV for Co, in equilibrium with solid CaCo₂B₂ from OQMD, solid LaCo₂B₂ from the Materials Project, solid CaCu₅ from the Materials Project, solid La₂CoB₁₀ from Alexandria and solid CaCoB from OQMD. That heat depends on how stable solid CaCo₂B₂, solid La₂CoB₁₀ and solid CaCoB really are, for which only a predicted structure was used. The higher the heat at saturation, the less dissolves.", "With the Cu on Co, relaxing moves the nearest atoms: 4 B by 0.11 Å outwards. The Cu ends 0.03 Å off the site, and as nearest neighbours has 4 B at 2.06 to 2.09 Å. By the cell's stress and the host's bulk modulus, each atom of Cu would shrink the crystal by 0.6 Å³, or 5% of a mean atom's volume. The Cu has next to no moment.", "On B2 the Cu would change the volume by +4.9 Å³, ends 0.84 Å off the site, and has 1 B at 2.20 Å and 4 Co at 2.45 Å. On B1 it would change the volume by +6.7 Å³, ends 0.71 Å off the site, and has 4 Co at 2.40 Å, 1 B at 2.59 Å and 4 La at 2.83 Å. On Ca it would change the volume by −2.8 Å³, ends 1.09 Å off the site, and has 2 B at 2.12 Å. On La it would change the volume by −2.4 Å³, ends 1.15 Å off the site, and has 2 B at 2.15 Å.", "No site between the atoms was calculated. Each cell was relaxed again after the Cu had been pushed 0.3 Å off its place, so that no symmetry could hold it. That lowered the cell's energy by 0.40 eV for the lone Cu on Ca and 0.45 eV for the lone Cu on La, and the results above are for those forms. A lower form may still have been missed. Zero-point motion and the entropy of vibrations are left out."]}, "run_times": {"this_property": ["Choice of a supercell: 2 s on 16 vCPUs (AMD EPYC).", "r²SCAN single point, 3 runs (10 atoms, 1,176 k-points): 22 to 33 s each on 4 vCPUs (Intel Xeon), summing to 77 s.", "r²SCAN single point, 14 runs (80 atoms): from 23 s (16 k-points, spin-polarised) to 11 min (147 k-points) on 16 vCPUs, summing to 44 min.", "r²SCAN relaxation in a fixed cell, 17 runs (80 atoms, 16 k-points): from 18 s (4 steps) to 3.0 min (7 steps) on 16 vCPUs, summing to 23 min.", "Together these used 18 vCPU-hours.", "Its runs, timed or not, include those on the perfect crystal, but not any shared ones behind its elements' energies and its competing phases."]}}